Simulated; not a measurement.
{"material": "amorphous Y₂O₃ on SiGe₃", "family": "amorphous insulators on silicon, germanium and other cubic channels", "design": {"channel": "SiGe3", "host": "Y", "guest": null, "share": 0.1, "nitrogen": 0}, "what": "one periodic stack of amorphous Y₂O₃ and SiGe₃(001), with two interfaces", "formula": "Y46Ge64O85Si24", "method": "A stack is periodic, with two abrupt interfaces on SiGe₃(001), and has no native oxide, interlayer, hydrogen or fixed charge. The insulator has just enough extra anions to take the electrons of the faces' cut bonds. The channel is an unstrained, ordered cell of eight atoms, and not a random alloy. The insulator was melted and quenched between the faces by the learned potential PET-MAD, with every mass set to 25 u, under restraints that keep the channel whole, its back bonds free of anions, the anions apart and the film unpolarised. Then r²SCAN relaxed it for up to about eight steps at one k-point, with the channel's inner planes held, and lined up the two sides by the potentials at their atoms. The insulator's edges are medians over 6 cells of the glass alone, which PET-MAD quenched and r²SCAN relaxed. They are from PBE0 with 1/ε∞ of exact exchange, in one snapshot of PET-MAD's zero-point and 300 K vibrations. The channel's edges are HSE06's at r²SCAN's lattice, with the valence edge raised as spin–orbit coupling raises r²SCAN's. The code is our DFT code, but for the channel's lattice and spin–orbit shift and the glass's ε∞, which are VASP's.", "check_against_measurements": {"summary": "This method failed its check, against internal photoemission from one group on 12 channels and photoemission from seven groups on silicon. Between channels, a change in the insulator's conduction edge over the channel's valence edge was 0.68 eV off (root mean square), where 0.5 was allowed and predicting no change gives 0.70. A change of insulator was 0.69 eV off for electrons, against 0.64, and 0.87 for holes, against 0.92. Without silica, both were about twice as far off as predicting no change. Against internal photoemission, the conduction edges of insulators other than silica lay 0.5 eV too low on silicon, on average, and 0.5 eV too high on germanium. Barriers for holes were 0.7 eV too high on average, and Al₂O₃'s and HfO₂'s on silicon 0.9 to 2.3 eV too high. Nine of the alloy channels weren't compared, SiGe among them. The channel's gap, which the barrier for electrons subtracts, is unchecked, as are the density, the permittivity and the bonds.", "properties": {}}, "caveats": ["The potential feels no long-range field, and it sets where the ions near the interface end up, and so the interface's dipole. Melting eight pairs again in r²SCAN moved their mean barriers by up to 0.7 eV, and the standard errors leave that out.", "A stack has a gap if r²SCAN gives it over 0.3 eV at its one k-point. The others are averaged in, and the mean is unsound if they are the majority.", "By our own rule, a cell is partly crystallised if its cations' strongest Bragg peak is over half a perfect crystal's. Glassy ones have 0.15 to 0.4 of it, and some lie between.", "The hybrid's gaps of these glasses can miss those of real films by about 2 eV either way. Silica's is 9.9 eV against a measured 8.9 (Afanas'ev and Stesmans, 2000)."], "this_stack": {"electron_barrier_ev": 1.897, "hole_barrier_ev": 2.748, "r2scan_gap_at_one_k_point_ev": 1.127}, "mean_of_all_stacks": {"electron_barrier_ev": 2.271, "hole_barrier_ev": 2.374, "percent_with_a_gap": 100.0}, "partly_crystallised": false, "strongest_bragg_peak_of_the_cations": 0.289, "mean_atom_of_the_channel_faces": {"bonds_to_insulator_anions": 2.125, "bonds_to_insulator_cations": 0.0, "bonds_along_the_face": 0.0, "share_with_under_four_bonds": 0.062}, "largest_force_left_ev_angstrom": 0.099, "quench_ps": 13.8, "structure_from_learned_potential": {"lattice_angstrom": [[11.229, 0.0, 0.0], [0.0, 11.229, 0.0], [0.0, 0.0, 31.477]], "sites_fractional": [["Ge", 0.0204, 0.01, 0.4377], ["Ge", 0.2333, 0.226, 0.4382], ["Ge", 0.9803, 0.4902, 0.4489], ["Ge", 0.2652, 0.7789, 0.4441], ["Ge", 0.4848, 0.9787, 0.4484], ["Ge", 0.7651, 0.2816, 0.4481], ["Ge", 0.528, 0.5272, 0.4445], ["Ge", 0.7219, 0.7489, 0.4614], ["Ge", 0.3805, 0.1161, 0.3984], ["Ge", 0.3704, 0.6236, 0.4032], ["Ge", 0.8701, 0.1314, 0.402], ["Ge", 0.8641, 0.6362, 0.4055], ["Si", 0.1199, 0.3791, 0.4026], ["Si", 0.1351, 0.8799, 0.3948], ["Si", 0.6368, 0.3904, 0.3992], ["Si", 0.6277, 0.8716, 0.4037], ["Si", 0.2545, 0.0026, 0.3536], ["Si", 0.2466, 0.4984, 0.3588], ["Si", 0.7464, 0.9988, 0.3593], ["Si", 0.7586, 0.5075, 0.3563], ["Ge", 1.0, 0.2537, 0.3573], ["Ge", 0.9999, 0.7489, 0.3581], ["Ge", 0.5064, 0.2559, 0.3584], ["Ge", 0.5005, 0.751, 0.3585], ["Ge", 0.1264, 0.1236, 0.3121], ["Ge", 0.3736, 0.3764, 0.3121], ["Ge", 0.1264, 0.6236, 0.3121], ["Ge", 0.3736, 0.8764, 0.3121], ["Ge", 0.6264, 0.1236, 0.3121], ["Ge", 0.8736, 0.3764, 0.3121], ["Ge", 0.6264, 0.6236, 0.3121], ["Ge", 0.8736, 0.8764, 0.3121], ["Ge", 0.0014, 0.9986, 0.2666], ["Ge", 0.2486, 0.2514, 0.2666], ["Ge", 0.0014, 0.4986, 0.2666], ["Ge", 0.2486, 0.7514, 0.2666], ["Ge", 0.5014, 0.9986, 0.2666], ["Ge", 0.7486, 0.2514, 0.2666], ["Ge", 0.5014, 0.4986, 0.2666], ["Ge", 0.7486, 0.7514, 0.2666], ["Ge", 0.3736, 0.1236, 0.222], ["Ge", 0.3736, 0.6236, 0.222], ["Ge", 0.8736, 0.1236, 0.222], ["Ge", 0.8736, 0.6236, 0.222], ["Si", 0.1264, 0.3764, 0.222], ["Si", 0.1264, 0.8764, 0.222], ["Si", 0.6264, 0.3764, 0.222], ["Si", 0.6264, 0.8764, 0.222], ["Si", 0.2486, 0.9986, 0.1784], ["Si", 0.2486, 0.4986, 0.1784], ["Si", 0.7486, 0.9986, 0.1784], ["Si", 0.7486, 0.4986, 0.1784], ["Ge", 0.0014, 0.2514, 0.1784], ["Ge", 0.0014, 0.7514, 0.1784], ["Ge", 0.5014, 0.2514, 0.1784], ["Ge", 0.5014, 0.7514, 0.1784], ["Ge", 0.1264, 0.1236, 0.1338], ["Ge", 0.3736, 0.3764, 0.1338], ["Ge", 0.1264, 0.6236, 0.1338], ["Ge", 0.3736, 0.8764, 0.1338], ["Ge", 0.6264, 0.1236, 0.1338], ["Ge", 0.8736, 0.3764, 0.1338], ["Ge", 0.6264, 0.6236, 0.1338], ["Ge", 0.8736, 0.8764, 0.1338], ["Ge", 0.992, 0.0094, 0.0883], ["Ge", 0.2546, 0.248, 0.0899], ["Ge", 0.0014, 0.503, 0.0868], ["Ge", 0.2485, 0.7535, 0.0852], ["Ge", 0.5067, 0.9941, 0.0858], ["Ge", 0.7503, 0.2517, 0.0848], ["Ge", 0.5016, 0.4995, 0.0888], ["Ge", 0.7503, 0.7545, 0.0857], ["Ge", 0.3693, 0.1163, 0.0436], ["Ge", 0.3838, 0.6233, 0.0416], ["Ge", 0.865, 0.1184, 0.0362], ["Ge", 0.8727, 0.6242, 0.0393], ["Si", 0.1461, 0.3873, 0.0482], ["Si", 0.1229, 0.8952, 0.045], ["Si", 0.628, 0.3878, 0.0421], ["Si", 0.6494, 0.8941, 0.0379], ["Si", 0.2178, 0.0302, 0.9968], ["Si", 0.2831, 0.4753, 0.9987], ["Si", 0.7813, 0.9821, 0.9695], ["Si", 0.7274, 0.5229, 0.9935], ["Ge", 0.0265, 0.2545, 0.0086], ["Ge", 0.9869, 0.7843, 0.0013], ["Ge", 0.4907, 0.2575, 0.004], ["Ge", 0.5334, 0.7423, 0.0014], ["O", 0.4849, 0.5966, 0.6219], ["Y", 0.8042, 0.0473, 0.5185], ["Y", 0.1741, 0.5026, 0.5508], ["O", 0.0295, 0.5439, 0.4994], ["Y", 0.9945, 0.7535, 0.5086], ["Y", 0.3769, 0.2972, 0.9117], ["O", 0.8661, 0.0876, 0.6735], ["O", 0.9945, 0.313, 0.6872], ["O", 0.3744, 0.499, 0.7096], ["Y", 0.6899, 0.3238, 0.9058], ["Y", 0.1835, 0.6648, 0.8151], ["O", 0.8332, 0.8559, 0.863], ["O", 0.6778, 0.9253, 0.9371], ["O", 0.9965, 0.5152, 0.5876], ["O", 0.1113, 0.4917, 0.7895], ["O", 0.1524, 0.6659, 0.8845], ["O", 0.1801, 0.6808, 0.5956], ["O", 0.5099, 0.4362, 0.489], ["O", 0.9043, 0.6648, 0.7873], ["Y", 0.5255, 0.4967, 0.8392], ["Y", 0.2201, 0.9678, 0.7767], ["O", 0.8688, 0.3971, 0.7721], ["Y", 0.7946, 0.9067, 0.6756], ["Y", 0.5083, 0.9953, 0.5669], ["O", 0.6222, 0.1967, 0.8566], ["O", 0.7151, 0.5688, 0.5746], ["O", 0.6059, 0.9577, 0.6955], ["O", 0.4607, 0.7883, 0.9538], ["Y", 0.1781, 0.3275, 0.8301], ["O", 0.5803, 0.2263, 0.7683], ["Y", 0.9157, 0.878, 0.7917], ["O", 0.1099, 0.1327, 0.6282], ["O", 0.8975, 0.6349, 0.8955], ["O", 0.0393, 0.9628, 0.7462], ["Y", 0.4775, 0.7945, 0.8387], ["O", 0.7089, 0.8744, 0.4971], ["Y", 0.0374, 0.967, 0.5952], ["O", 0.0026, 0.3425, 0.962], ["O", 0.7073, 0.2217, 0.496], ["O", 0.774, 0.4534, 0.9527], ["Y", 0.6813, 0.5655, 0.6481], ["O", 0.3487, 0.7531, 0.6801], ["O", 0.1273, 0.1151, 0.4618], ["Y", 0.5186, 0.3697, 0.7232], ["Y", 0.489, 0.2547, 0.5124], ["O", 0.8809, 0.8702, 0.9672], ["O", 0.2398, 0.4125, 0.6158], ["Y", 0.5163, 0.7955, 0.6462], ["O", 0.3769, 0.6302, 0.8169], ["O", 0.303, 0.2566, 0.4867], ["O", 0.5242, 0.4148, 0.9029], ["O", 0.5946, 0.6715, 0.698], ["O", 0.4296, 0.0065, 0.771], ["O", 0.3705, 0.3436, 0.8378], ["O", 0.1265, 0.1385, 0.9833], ["Y", 0.4579, 0.1564, 0.8206], ["Y", 0.7523, 0.2587, 0.8042], ["O", 0.0373, 0.0128, 0.8995], ["Y", 0.0071, 0.8199, 0.8911], ["O", 0.8554, 0.5845, 0.6862], ["O", 0.3758, 0.1541, 0.5619], ["O", 0.6508, 0.6427, 0.9765], ["O", 0.0068, 0.8624, 0.6571], ["Y", 0.7245, 0.6535, 0.7501], ["Y", 0.4247, 0.0491, 0.6943], ["O", 0.5931, 0.6687, 0.8685], ["O", 0.5755, 0.5173, 0.7693], ["O", 0.9319, 0.7994, 0.5712], ["Y", 0.4817, 0.9813, 0.9238], ["Y", 0.0558, 0.3172, 0.6147], ["O", 0.5086, 0.3587, 0.5714], ["O", 0.2496, 0.7739, 0.7607], ["O", 0.1836, 0.2355, 0.8932], ["Y", 0.3835, 0.2801, 0.6145], ["O", 0.1135, 0.6212, 0.6838], ["Y", 0.0403, 0.5274, 0.927], ["O", 0.433, 0.2335, 0.6785], ["Y", 0.8074, 0.2708, 0.6641], ["Y", 0.9939, 0.489, 0.7283], ["O", 0.8559, 0.3218, 0.6017], ["Y", 0.9003, 0.5092, 0.8317], ["Y", 0.0528, 0.1032, 0.6943], ["O", 0.273, 0.966, 0.9549], ["O", 0.7227, 0.4293, 0.8463], ["Y", 0.2995, 0.5734, 0.6519], ["O", 0.5171, 0.0574, 0.4953], ["O", 0.3938, 0.1174, 0.8873], ["O", 0.7025, 0.9879, 0.5722], ["O", 0.1177, 0.3137, 0.5493], ["O", 0.7202, 0.772, 0.6315], ["O", 0.5958, 0.6501, 0.4728], ["O", 0.5273, 0.1946, 0.9535], ["Y", 0.8537, 0.4525, 0.5486], ["O", 0.4428, 0.9754, 0.6305], ["O", 0.227, 0.1322, 0.8142], ["Y", 0.1685, 0.8123, 0.6981], ["O", 0.3326, 0.8647, 0.8819], ["O", 0.8707, 0.3862, 0.4725], ["O", 0.3689, 0.3626, 0.9834], ["O", 0.8176, 0.6756, 0.5014], ["O", 0.7878, 0.8435, 0.7397], ["O", 0.5745, 0.7756, 0.7786], ["Y", 0.2989, 0.7773, 0.5513], ["Y", 0.2164, 0.0387, 0.8791], ["O", 0.6609, 0.3883, 0.6775], ["O", 0.7832, 0.0426, 0.7995], ["Y", 0.5161, 0.5469, 0.5536], ["O", 0.9734, 0.0852, 0.5466], ["O", 0.1849, 0.7483, 0.491], ["O", 0.8538, 0.2181, 0.8657], ["O", 0.9473, 0.9248, 0.4769], ["O", 0.8161, 0.0999, 0.9415], ["O", 0.0333, 0.4153, 0.8721], ["O", 0.5684, 0.9571, 0.8586], ["O", 0.2347, 0.5378, 0.9556], ["Y", 0.9913, 0.6698, 0.6304], ["Y", 0.2707, 0.7443, 0.9339], ["O", 0.5022, 0.7992, 0.5677], ["Y", 0.7283, 0.7791, 0.5618], ["Y", 0.9931, 0.2024, 0.9117], ["Y", 0.1821, 0.1389, 0.5329], ["O", 0.0973, 0.8595, 0.8276], ["O", 0.3743, 0.8753, 0.4692], ["Y", 0.7501, 0.0367, 0.8707], ["Y", 0.4308, 0.6589, 0.7438], ["Y", 0.6295, 0.9565, 0.7644], ["O", 0.1943, 0.9456, 0.5573], ["Y", 0.7288, 0.7287, 0.9081], ["O", 0.0759, 0.7377, 0.9572], ["O", 0.3386, 0.5905, 0.5352], ["O", 0.2349, 0.0079, 0.7058]]}, "structure_after_r2scan": {"lattice_angstrom": [[11.229, 0.0, 0.0], [0.0, 11.229, 0.0], [0.0, 0.0, 31.477]], "sites_fractional": [["Ge", 0.0173, 0.0062, 0.4376], ["Ge", 0.2312, 0.2209, 0.4387], ["Ge", 0.979, 0.4792, 0.4486], ["Ge", 0.2593, 0.7747, 0.444], ["Ge", 0.4794, 0.972, 0.4481], ["Ge", 0.7621, 0.2735, 0.4479], ["Ge", 0.5238, 0.5188, 0.4451], ["Ge", 0.7228, 0.7321, 0.4602], ["Ge", 0.3776, 0.1128, 0.3988], ["Ge", 0.3673, 0.6194, 0.4043], ["Ge", 0.8674, 0.126, 0.4019], ["Ge", 0.8666, 0.6286, 0.4063], ["Si", 0.1201, 0.3734, 0.4028], ["Si", 0.1328, 0.8783, 0.3948], ["Si", 0.6344, 0.3859, 0.3998], ["Si", 0.6263, 0.8649, 0.4052], ["Si", 0.2527, 0.0004, 0.3532], ["Si", 0.2452, 0.4967, 0.3585], ["Si", 0.7423, 0.9946, 0.3591], ["Si", 0.7561, 0.5041, 0.3563], ["Ge", 0.9978, 0.2504, 0.3571], ["Ge", 0.9983, 0.747, 0.3577], ["Ge", 0.5042, 0.2533, 0.3581], ["Ge", 0.4982, 0.7489, 0.3587], ["Ge", 0.1264, 0.1236, 0.3121], ["Ge", 0.3736, 0.3764, 0.3121], ["Ge", 0.1264, 0.6236, 0.3121], ["Ge", 0.3736, 0.8764, 0.3121], ["Ge", 0.6264, 0.1236, 0.3121], ["Ge", 0.8736, 0.3764, 0.3121], ["Ge", 0.6264, 0.6236, 0.3121], ["Ge", 0.8736, 0.8764, 0.3121], ["Ge", 0.0014, 0.9986, 0.2666], ["Ge", 0.2486, 0.2514, 0.2666], ["Ge", 0.0014, 0.4986, 0.2666], ["Ge", 0.2486, 0.7514, 0.2666], ["Ge", 0.5014, 0.9986, 0.2666], ["Ge", 0.7486, 0.2514, 0.2666], ["Ge", 0.5014, 0.4986, 0.2666], ["Ge", 0.7486, 0.7514, 0.2666], ["Ge", 0.3736, 0.1236, 0.222], ["Ge", 0.3736, 0.6236, 0.222], ["Ge", 0.8736, 0.1236, 0.222], ["Ge", 0.8736, 0.6236, 0.222], ["Si", 0.1264, 0.3764, 0.222], ["Si", 0.1264, 0.8764, 0.222], ["Si", 0.6264, 0.3764, 0.222], ["Si", 0.6264, 0.8764, 0.222], ["Si", 0.2486, 0.9986, 0.1784], ["Si", 0.2486, 0.4986, 0.1784], ["Si", 0.7486, 0.9986, 0.1784], ["Si", 0.7486, 0.4986, 0.1784], ["Ge", 0.0014, 0.2514, 0.1784], ["Ge", 0.0014, 0.7514, 0.1784], ["Ge", 0.5014, 0.2514, 0.1784], ["Ge", 0.5014, 0.7514, 0.1784], ["Ge", 0.1264, 0.1236, 0.1338], ["Ge", 0.3736, 0.3764, 0.1338], ["Ge", 0.1264, 0.6236, 0.1338], ["Ge", 0.3736, 0.8764, 0.1338], ["Ge", 0.6264, 0.1236, 0.1338], ["Ge", 0.8736, 0.3764, 0.1338], ["Ge", 0.6264, 0.6236, 0.1338], ["Ge", 0.8736, 0.8764, 0.1338], ["Ge", 0.9918, 0.0089, 0.0888], ["Ge", 0.2541, 0.2473, 0.0906], ["Ge", 0.0002, 0.5026, 0.0876], ["Ge", 0.2475, 0.752, 0.086], ["Ge", 0.506, 0.9942, 0.0859], ["Ge", 0.7511, 0.2497, 0.0855], ["Ge", 0.5003, 0.4986, 0.0893], ["Ge", 0.7497, 0.7532, 0.0855], ["Ge", 0.3662, 0.114, 0.0437], ["Ge", 0.377, 0.6179, 0.0422], ["Ge", 0.8624, 0.1149, 0.0365], ["Ge", 0.8697, 0.6187, 0.0389], ["Si", 0.1404, 0.3826, 0.0492], ["Si", 0.1195, 0.8898, 0.0457], ["Si", 0.625, 0.3829, 0.0431], ["Si", 0.6426, 0.8884, 0.0368], ["Si", 0.2132, 0.0248, 0.9982], ["Si", 0.2751, 0.4689, 0.0005], ["Si", 0.7672, 0.9688, 0.9716], ["Si", 0.7208, 0.5161, 0.9941], ["Ge", 0.0222, 0.2492, 0.0102], ["Ge", 0.9821, 0.7799, 0.002], ["Ge", 0.4858, 0.2566, 0.0047], ["Ge", 0.5255, 0.7343, 0.002], ["O", 0.4701, 0.5817, 0.6226], ["Y", 0.7983, 0.0361, 0.5186], ["Y", 0.163, 0.488, 0.5512], ["O", 0.0272, 0.5338, 0.4989], ["Y", 0.9826, 0.7432, 0.5069], ["Y", 0.3634, 0.286, 0.9127], ["O", 0.8452, 0.0733, 0.6752], ["O", 0.976, 0.2979, 0.6857], ["O", 0.3605, 0.4824, 0.7097], ["Y", 0.6734, 0.3118, 0.9071], ["Y", 0.1693, 0.6505, 0.8151], ["O", 0.8215, 0.8443, 0.8639], ["O", 0.6669, 0.9104, 0.9379], ["O", 0.985, 0.5024, 0.5874], ["O", 0.0927, 0.4784, 0.7906], ["O", 0.1414, 0.6508, 0.8849], ["O", 0.1684, 0.6702, 0.5961], ["O", 0.5083, 0.4274, 0.4899], ["O", 0.8848, 0.6538, 0.7899], ["Y", 0.5119, 0.4831, 0.8387], ["Y", 0.2048, 0.9556, 0.7773], ["O", 0.8561, 0.3817, 0.7732], ["Y", 0.7796, 0.8911, 0.6761], ["Y", 0.4947, 0.98, 0.5662], ["O", 0.6078, 0.1819, 0.8581], ["O", 0.7014, 0.5581, 0.5759], ["O", 0.5891, 0.9397, 0.6959], ["O", 0.4494, 0.7754, 0.9545], ["Y", 0.1632, 0.314, 0.8312], ["O", 0.565, 0.2178, 0.7703], ["Y", 0.8997, 0.8639, 0.7927], ["O", 0.0946, 0.117, 0.6291], ["O", 0.8858, 0.6241, 0.8967], ["O", 0.0243, 0.947, 0.7469], ["Y", 0.4621, 0.7801, 0.8382], ["O", 0.7223, 0.8576, 0.4962], ["Y", 0.0342, 0.9509, 0.5944], ["O", 0.9934, 0.3329, 0.963], ["O", 0.7038, 0.2128, 0.4956], ["O", 0.7623, 0.4453, 0.9529], ["Y", 0.6693, 0.5506, 0.6484], ["O", 0.3358, 0.7381, 0.6811], ["O", 0.1238, 0.1112, 0.4617], ["Y", 0.5063, 0.3549, 0.7231], ["Y", 0.4854, 0.2446, 0.5129], ["O", 0.8711, 0.861, 0.9697], ["O", 0.2259, 0.3982, 0.6166], ["Y", 0.5032, 0.7788, 0.6459], ["O", 0.3623, 0.6149, 0.817], ["O", 0.3001, 0.2479, 0.4877], ["O", 0.5088, 0.4051, 0.9027], ["O", 0.5807, 0.6566, 0.6979], ["O", 0.4147, 0.9943, 0.7722], ["O", 0.3553, 0.3302, 0.8391], ["O", 0.1214, 0.1326, 0.9853], ["Y", 0.4429, 0.1455, 0.8214], ["Y", 0.738, 0.2448, 0.8054], ["O", 0.0262, 1.0, 0.9021], ["Y", 0.9954, 0.807, 0.8915], ["O", 0.8392, 0.5712, 0.6885], ["O", 0.3699, 0.1428, 0.5622], ["O", 0.6432, 0.6353, 0.9777], ["O", 0.9949, 0.8534, 0.6575], ["Y", 0.7107, 0.6395, 0.7502], ["Y", 0.4089, 0.032, 0.6932], ["O", 0.5785, 0.6553, 0.8679], ["O", 0.5617, 0.5041, 0.7689], ["O", 0.9244, 0.7863, 0.5706], ["Y", 0.4689, 0.9639, 0.9231], ["Y", 0.0395, 0.3002, 0.6131], ["O", 0.4996, 0.3479, 0.5721], ["O", 0.2364, 0.7611, 0.7615], ["O", 0.1698, 0.2232, 0.8944], ["Y", 0.3731, 0.2688, 0.6144], ["O", 0.0991, 0.6075, 0.6837], ["Y", 0.0275, 0.515, 0.9274], ["O", 0.4228, 0.2167, 0.6781], ["Y", 0.7911, 0.2549, 0.6611], ["Y", 0.9771, 0.4703, 0.7274], ["O", 0.8419, 0.3124, 0.5995], ["Y", 0.8872, 0.4943, 0.8318], ["Y", 0.0339, 0.0834, 0.6936], ["O", 0.2675, 0.9608, 0.9562], ["O", 0.7087, 0.4149, 0.8467], ["Y", 0.2847, 0.559, 0.6525], ["O", 0.515, 0.0467, 0.4957], ["O", 0.3821, 0.106, 0.8887], ["O", 0.6885, 0.9745, 0.5708], ["O", 0.1123, 0.2989, 0.5493], ["O", 0.7074, 0.7581, 0.6313], ["O", 0.5909, 0.6432, 0.4724], ["O", 0.522, 0.1956, 0.9542], ["Y", 0.8413, 0.4513, 0.5463], ["O", 0.4291, 0.9576, 0.6299], ["O", 0.2122, 0.1196, 0.8154], ["Y", 0.1555, 0.7974, 0.6991], ["O", 0.3206, 0.8529, 0.8831], ["O", 0.8674, 0.3783, 0.4721], ["O", 0.3621, 0.3582, 0.9848], ["O", 0.8104, 0.6497, 0.5042], ["O", 0.7725, 0.8304, 0.7406], ["O", 0.5582, 0.7619, 0.7783], ["Y", 0.2889, 0.7622, 0.5506], ["Y", 0.204, 0.0278, 0.8805], ["O", 0.6492, 0.3733, 0.6778], ["O", 0.7667, 0.0289, 0.8006], ["Y", 0.5051, 0.5363, 0.5543], ["O", 0.9669, 0.0724, 0.5483], ["O", 0.1757, 0.7413, 0.4901], ["O", 0.8399, 0.2034, 0.8672], ["O", 0.9512, 0.9212, 0.4781], ["O", 0.8015, 0.0876, 0.9437], ["O", 0.0192, 0.402, 0.8732], ["O", 0.5561, 0.9392, 0.8596], ["O", 0.2219, 0.5278, 0.9574], ["Y", 0.982, 0.6581, 0.6293], ["Y", 0.26, 0.7284, 0.9341], ["O", 0.4931, 0.7819, 0.5666], ["Y", 0.7182, 0.7653, 0.5613], ["Y", 0.9783, 0.1893, 0.9137], ["Y", 0.1773, 0.1262, 0.5323], ["O", 0.0842, 0.8463, 0.8285], ["O", 0.3687, 0.8692, 0.4697], ["Y", 0.7367, 0.024, 0.872], ["Y", 0.4175, 0.6439, 0.7437], ["Y", 0.6142, 0.9429, 0.7646], ["O", 0.194, 0.9352, 0.5574], ["Y", 0.7154, 0.717, 0.9072], ["O", 0.0684, 0.7322, 0.9574], ["O", 0.3269, 0.576, 0.5356], ["O", 0.2196, 0.9929, 0.7064]]}, "definitions": "The barrier for holes is the channel's valence edge less the insulator's, and that for electrons is the insulator's conduction edge less the channel's. By our own rule, the glass's valence edge passes over one filled level for every 20 anions, which in oxides usually puts it 0.2 to 0.7 eV under the highest, and with nitrogen can put it further. Its conduction edge passes over up to as many empty levels that are spread over fewer than ten atoms.", "run_times": ["r²SCAN and HSE06 on the channel's crystal in our DFT code (8 atoms): 227 s on 16 vCPUs (AMD EPYC).", "melt, quench and vibrations of the glass with PET-MAD, 6 runs (100 atoms): 794 to 1,457 s each on 4 vCPUs (AMD EPYC, Intel Xeon).", "r²SCAN relaxation of the glass in our DFT code, 6 runs (100 atoms): 71 to 793 s each on 16 vCPUs (AMD EPYC, Intel Xeon).", "levels of the glass in our DFT code, once with HSE06 and twice with dielectric-dependent PBE0, 6 runs (100 atoms): 268 to 374 s each on 16 vCPUs (AMD EPYC, Intel Xeon).", "melt and quench of the insulator on the channel with PET-MAD, 10 runs (219 atoms): 1,031 to 1,773 s each on 16 vCPUs (AMD EPYC).", "r²SCAN relaxation of the stack in our DFT code, 10 runs (219 atoms): 198 to 738 s each on 16 vCPUs (AMD EPYC, Intel Xeon)."]}